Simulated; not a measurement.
{"formula": "YTiAsO", "space_group": "P4/nmm", "property": "orbital make-up of the electronic states", "method": {"name": "r²SCAN, with Löwdin's projections of the states", "program": "our DFT code", "known_error": "In our tests on 61 crystals, our DFT code and VASP agreed within 0.05 eV on a centre and 1 point on a share nine times in ten, but another choice of orbitals often changes a share by 10 to 60% of itself, and typically moves a centre by 0.1 eV, or by 0.3 for an early metal's d and 0.7 for a metal's p."}, "notes": ["Our DFT code projects the states on free atoms' orbitals, made orthogonal by Löwdin's method, and our own script averages over energy, so counts and shares are approximate.", "A shell's centre is the mean energy of the middle 80% of its filled states, over all its element's atoms, and its marks are the means around their 10% and 90% points. Its count includes its share of the bonds, so a formally empty shell has one too.", "What a shell has below the lowest energy that is counted, as in the 2s bands of N, O and F, is left out, so its count can be short.", "Energies are from the Fermi level, and states are counted down to −12 eV, or −17 for As 4s. A shell may have gaps between its marks, so its centre is a mean and needn't be a level. Weight in a distant band can pull a mark far out, and the centre too.", "Densities of states are of both spins, and are converged to about 5%, except beside narrow peaks and in dips. Those at the Fermi level are averaged over about 0.1 eV, so beside a steep edge they take in its tail.", "The rest of the states lies in shells that aren't named, such as most elements' outer s, or in no orbital, as between the atoms. Most metals' empty p shells aren't projected on, so their neighbours' counts and shares take in part of that weight.", "The d shell of Y is wide enough to take in part of the neighbours' states, so its weight in the filled states and at the Fermi level can be too high."], "values": {"filled_shells": {"Y 4d": {"electrons_per_atom": 1.4, "centre_eV": -4.61, "lower_mark_eV": -7.2, "upper_mark_eV": -1.9}, "Ti 3d": {"electrons_per_atom": 3.0, "centre_eV": -1.72, "lower_mark_eV": -5.0, "upper_mark_eV": -0.2}, "As 4s": {"electrons_per_atom": 1.6, "centre_eV": -11.39, "lower_mark_eV": -11.8, "upper_mark_eV": -9.5}, "As 4p": {"electrons_per_atom": 3.9, "centre_eV": -3.27, "lower_mark_eV": -4.9, "upper_mark_eV": -2.2}, "O 2p": {"electrons_per_atom": 4.9, "centre_eV": -4.63, "lower_mark_eV": -5.7, "upper_mark_eV": -3.3}}, "states_at_the_fermi_level_per_eV_per_atom": 0.47, "mean_states_per_eV_per_atom_in_ranges_from_the_fermi_level": {"−1.5 to 0 eV": 0.33, "−0.3 to 0 eV": 0.44, "0 to 0.3 eV": 0.51, "0 to 1.5 eV": 0.38}, "shares_at_the_fermi_level_percent": {"Ti 3d": 76, "As 4p": 10, "Y 4d": 7, "O 2p": 2, "the rest": 5}, "states_at_the_fermi_level_per_eV_per_atom_of_its_element": {"Y 4d": 0.12, "Ti 3d": 1.42, "As 4s": 0.007, "As 4p": 0.18, "O 2p": 0.039}}, "structure": {"origin_choice": 2, "cell": {"a": 4.01, "c": 8.683}, "sites": [["Y", "2c", 0.25, 0.25, 0.3793], ["Ti", "2a", 0.75, 0.25, 0], ["As", "2c", 0.25, 0.25, 0.8193], ["O", "2b", 0.75, 0.25, 0.5]], "relaxed_in": "r²SCAN", "starting_structure": "a calculated one from the Open Quantum Materials Database"}, "ground_state": {"method": "r²SCAN", "program": "our DFT code", "energy_above_hull_meV_per_atom": 110, "magnetic_order": "none"}, "notes_on_the_results": {"notes": ["Within 1.5 eV of the Fermi level the density of states, per eV and atom and averaged over about 0.1 eV, is highest (0.57) at +0.60 eV. It stays above half of that from −1.13 to +0.72 eV. Unaveraged, it is under 0.002, as in a gap or a very light band, from about −1.83 to −1.28 eV."]}, "run_times": {"this_property": ["Our DFT code, r²SCAN single point with density of states (8 atoms, 324 k-points, 2,048-point k-mesh for the density of states): 40 s on 4 vCPUs (AMD EPYC)."]}}